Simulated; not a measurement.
{"formula": "La3RhAg", "space_group": "P-1", "property": "plasma frequency and Fermi velocity", "method": {"name": "r²SCAN", "program": "The DFT code and BoltzTraP2 26.3.1", "known_error": "In our tests on 28 metals, its plasma frequencies missed the measured ones by 13% in the median and were mostly too high, most of all in the magnets Fe and FeSn, at 1.7 and 2.6 times the measured."}, "notes": ["BoltzTraP2 interpolated the bands from 8514 irreducible k-points. The sums over the Fermi surface are at 300 K, without spin–orbit coupling. The plasma frequency is Drude's, unscreened. All electrons are taken to have one mean free path λ, which isn't calculated. Correlations that make electrons heavier are left out."], "caution": "The crystal's structure or ground state is in some doubt; see the notes after the results.", "structure": {"cell": {"a": 5.891, "b": 6.962, "c": 8.609, "alpha": 100.31, "beta": 103.86, "gamma": 115.6}, "sites": [["La", "2i", 0.0578, 0.1993, 0.3299], ["La", "2i", 0.2921, 0.8385, 0.1276], ["La", "2i", 0.3519, 0.472, 0.768], ["Rh", "2i", 0.2381, 0.1614, 0.9662], ["Ag", "2i", 0.3599, 0.7618, 0.4865]], "relaxed_in": "r²SCAN", "starting_structure": "a calculated one from the Alexandria database"}, "values": {"plasma_frequency_eV": 2.41, "rms_fermi_velocity_1e5_m_per_s": 2.63, "resistivity_times_mean_free_path_1e-16_ohm_m2": 23.6, "lowest_plasma_frequency_eV": 2.2, "highest_plasma_frequency_eV": 2.6, "resistivity_times_mean_free_path_along_best_axis_1e-16_ohm_m2": 21.1, "resistivity_times_mean_free_path_along_worst_axis_1e-16_ohm_m2": 27.7}, "ground_state": {"method": "r²SCAN", "program": "dft", "energy_above_hull_meV_per_atom": 39, "magnetic_order": "none"}, "notes_on_the_results": {"notes": ["The plasma frequency is 2.60 eV at 11° from the normal to the ac plane, 2.41 at 21° from [101] and 2.20 at 7° from [10−1], with a root mean square of 2.41. On their own k-mesh, these sums have 0.94 states per eV and atom at the Fermi level.", "The resistivity times λ is 21.1 × 10⁻¹⁶ Ω m² at 15° from the normal to the ac plane, 23.0 at 20° from [101] and 27.7 at 13° from [10−1], with a harmonic mean of 23.6.", "The remaining notes are on the crystal's structure and ground state.", "Another structure of this formula, one built by analogy with a form of La₃RhSn, in space group Pnma, lies 32 meV per atom below the crystal."]}, "run_times": {"this_property": ["r²SCAN single point with band energies, 15 runs (10 atoms, 168 k-points): from 20 s (bands at 320 k-points) to 2.1 min (bands at 1,419 k-points) on 16 vCPUs, summing to 15 min.", "BoltzTraP2, band interpolation and Boltzmann transport, 4 runs (10 atoms, 7 bands): from 3 s (141 irreducible k-points) to 46 s (2,862 irreducible k-points) on 4 vCPUs (AMD EPYC), summing to 60 s.", "BoltzTraP2, band interpolation and Boltzmann transport (10 atoms, 7 bands, 8,514 irreducible k-points): 2.8 min on 32 vCPUs (Intel Xeon).", "Together these used 5.5 vCPU-hours."]}}